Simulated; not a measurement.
{"material": "amorphous Hf₆₀Ba₂₁La₁₉ oxide", "family": "optical oxide films and glasses", "design": {"base": "Hf", "second": "Ba", "second_percent": 21, "third": "La", "third_percent": 19, "fourth": null, "fourth_percent": 0}, "nominal_atomic_percent": {"Ba": 7.79, "Hf": 22.26, "La": 7.05, "O": 62.89}, "method": "One cell of this glass, which learned potentials quenched from the melt and DFT then relaxed. One cell's values scatter about the glass's. Springs kept the hot anions from pairing. So fast a quench leaves more disorder than a real glass has, and the composition may really crystallise or unmix. VASP then calculated the cells in r²SCAN+rVV10 at one k-point, without spin. A cell counts as relaxed if no force is over 0.15 eV/Å. A learned potential proposes how the ions follow a strain or a field, and directions in which it slides are pinned. That can leave one cell's modulus a fifth too high. The moduli are Voigt's averages, an upper bound. Neighbours are counted within 1.32 times the cation's usual distance to its three nearest anions, and their means are over the cations. The mean bond length averages each kind of bond's median. The formation energy is from the elements' crystals and molecules, whose runs had their own cutoff and k-meshes, with no correction. The electrons' responses are plain r²SCAN's. The spectrum is of independent electrons on a finer mesh, with the empty bands raised by HSE06's shift. Tauc's line is fitted where α is 30,000 to 200,000 per cm, and no gap is given where it ends well below the cells' lowest transitions. The index is at 633 nm, from ε∞ in a finite field, with that spectrum's dispersion.", "check_against_measurements": {"summary": "Against measurements on dense films and bulk glasses of oxides and oxynitrides, this method's mean error, and its root-mean-square error in a change, were: density 1% low and 5% (45 cases); Young's modulus 18% low and 21% (29 cases); index 1% high and 3% (34 cases); dielectric constant κ 3% low and 37% (76 cases); Tauc gap 13% low and 23% (31 cases, and 1 with no value). Over amorphous materials of all sorts, they were 1% high and 2% for 50 bond lengths, and 1% high and 13% for 53 coordination numbers. No formation energy or thermal conductivity was compared.", "properties": {"density": {"bar": "met", "least_change_taken_as_resolved": "12%"}, "Young's modulus": {"bar": "missed, with an error in a change of 21% (23% among films), against a bar of 11% and 64% for predicting no change", "least_change_taken_as_resolved": "26%"}, "refractive index": {"bar": "missed, with an error in a change of 4.1% among films, against a bar of 3.5% and 19% for predicting no change", "least_change_taken_as_resolved": "7%"}, "dielectric constant κ": {"bar": "missed, with an error in a change of 37% (45% among films), against a bar of 15% and 90% for predicting no change", "least_change_taken_as_resolved": "57%"}, "Tauc gap": {"bar": "missed, with an error in a change of 23%, against a bar of 9% and 39% for predicting no change", "least_change_taken_as_resolved": "26%"}, "mean bond length": {"bar": "missed, with an error in a change of 2.7% among films, against a bar of 2% and 22% for predicting no change", "least_change_taken_as_resolved": "4%"}, "mean coordination number": {"bar": "missed, with an error in a change of 13% (15% among films), against a bar of 10% and 69% for predicting no change", "least_change_taken_as_resolved": "17%"}}}, "atoms_in_the_cell": {"Ba": 8, "Hf": 23, "La": 6, "O": 63}, "density_g_per_cm3": 7.557, "youngs_modulus_gpa": 61.851, "mean_coordination": 6.189, "mean_bond_length_angstrom": 2.31, "formation_energy_ev_per_atom": -3.633, "bulk_modulus_gpa": 73.018, "shear_modulus_gpa": 22.759, "failures": [], "structure_from_the_learned_potential": {"cubic_cell_side_angstrom": 11.579, "positions_angstrom": {"Ba": [[8.618, 0.036, 6.107], [8.9, 11.092, 11.433], [11.537, 0.684, 8.645], [2.022, 8.627, 8.681], [4.173, 1.157, 9.471], [6.682, 9.115, 8.825], [4.712, 7.836, 0.289], [3.271, 8.416, 3.973]], "Hf": [[9.284, 3.897, 5.679], [10.438, 1.797, 3.307], [8.695, 7.581, 0.801], [4.838, 2.704, 1.122], [4.386, 6.281, 7.587], [1.01, 4.431, 8.912], [10.172, 3.995, 11.306], [2.387, 4.697, 0.231], [0.65, 7.355, 0.635], [8.353, 2.129, 8.867], [0.274, 1.669, 0.499], [1.018, 10.821, 5.549], [2.547, 1.63, 2.889], [7.12, 9.551, 3.481], [7.43, 5.951, 7.364], [2.28, 2.609, 6.576], [1.213, 6.086, 6.108], [6.588, 1.838, 3.574], [5.605, 3.201, 6.561], [3.636, 4.529, 4.085], [2.085, 10.819, 0.886], [4.826, 11.385, 6.133], [5.56, 11.057, 1.097]], "La": [[10.039, 6.949, 9.149], [9.347, 7.61, 5.25], [6.825, 5.491, 3.283], [10.783, 9.868, 2.86], [6.721, 4.941, 10.753], [11.26, 5.086, 3.091]], "O": [[5.726, 4.788, 8.118], [0.653, 9.198, 4.449], [6.531, 2.251, 8.195], [2.7, 2.646, 4.577], [4.461, 7.455, 9.153], [6.24, 1.325, 5.515], [5.319, 9.471, 2.391], [8.537, 2.155, 4.131], [4.62, 6.109, 3.475], [0.924, 3.358, 11.069], [0.625, 6.441, 8.03], [6.512, 3.28, 1.95], [3.839, 4.442, 6.301], [9.235, 5.748, 11.517], [5.568, 1.262, 0.011], [7.636, 6.286, 9.281], [6.168, 10.23, 5.179], [4.1, 1.73, 6.894], [4.636, 1.284, 2.66], [10.164, 3.173, 1.59], [9.396, 5.445, 6.923], [3.806, 10.402, 0.121], [1.325, 9.07, 1.46], [9.39, 2.473, 7.217], [1.035, 4.218, 6.818], [7.356, 7.63, 3.924], [9.053, 5.276, 4.103], [0.405, 10.124, 7.253], [3.068, 10.667, 5.519], [10.979, 0.218, 4.465], [8.46, 9.302, 1.849], [4.387, 4.11, 11.349], [2.399, 5.357, 9.925], [0.724, 2.344, 2.482], [1.095, 1.113, 6.409], [4.942, 10.788, 7.943], [8.493, 7.844, 7.346], [7.008, 0.089, 2.558], [0.772, 11.474, 11.114], [1.964, 2.621, 8.619], [10.619, 0.431, 1.709], [8.288, 3.378, 10.481], [2.566, 6.594, 0.865], [1.898, 5.476, 4.233], [2.001, 11.304, 2.86], [10.898, 3.31, 4.601], [0.351, 5.32, 0.799], [5.466, 3.493, 4.375], [10.546, 7.493, 1.822], [6.499, 10.103, 11.328], [2.864, 7.191, 6.512], [6.903, 6.584, 0.994], [0.278, 7.905, 10.433], [10.376, 1.898, 10.69], [11.3, 6.574, 5.002], [7.275, 4.278, 6.035], [8.642, 0.208, 8.889], [8.944, 8.489, 10.699], [10.71, 4.62, 9.441], [3.226, 3.705, 2.145], [2.538, 1.39, 0.791], [8.959, 9.79, 4.442], [5.896, 7.033, 6.65]]}}, "structure_relaxed_by_dft": {"cubic_cell_side_angstrom": 11.568, "positions_angstrom": {"Ba": [[8.599, 0.036, 6.105], [8.88, 11.09, 11.422], [11.504, 0.648, 8.628], [2.038, 8.617, 8.69], [4.141, 1.161, 9.471], [6.675, 9.1, 8.822], [4.7, 7.826, 0.325], [3.281, 8.401, 3.977]], "Hf": [[9.275, 3.887, 5.665], [10.429, 1.797, 3.293], [8.68, 7.578, 0.805], [4.825, 2.701, 1.119], [4.371, 6.263, 7.6], [1.006, 4.422, 8.901], [10.144, 3.996, 11.299], [2.384, 4.697, 0.222], [0.643, 7.349, 0.644], [8.357, 2.128, 8.872], [0.275, 1.675, 0.48], [1.027, 10.814, 5.528], [2.543, 1.627, 2.889], [7.115, 9.548, 3.484], [7.414, 5.943, 7.352], [2.269, 2.608, 6.568], [1.208, 6.101, 6.11], [6.578, 1.836, 3.566], [5.6, 3.195, 6.557], [3.632, 4.52, 4.079], [2.08, 10.818, 0.885], [4.82, 11.385, 6.138], [5.547, 11.05, 1.103]], "La": [[10.022, 6.939, 9.132], [9.325, 7.594, 5.238], [6.823, 5.471, 3.271], [10.773, 9.857, 2.856], [6.703, 4.947, 10.765], [11.269, 5.085, 3.096]], "O": [[5.723, 4.773, 8.099], [0.668, 9.181, 4.44], [6.535, 2.247, 8.194], [2.708, 2.641, 4.572], [4.472, 7.434, 9.171], [6.242, 1.331, 5.51], [5.309, 9.464, 2.4], [8.532, 2.164, 4.125], [4.617, 6.097, 3.454], [0.938, 3.359, 11.045], [0.616, 6.436, 8.03], [6.508, 3.273, 1.942], [3.84, 4.436, 6.289], [9.226, 5.757, 11.516], [5.56, 1.256, 0.007], [7.631, 6.276, 9.265], [6.174, 10.235, 5.189], [4.097, 1.729, 6.881], [4.64, 1.283, 2.66], [10.159, 3.161, 1.589], [9.387, 5.448, 6.908], [3.797, 10.38, 0.125], [1.295, 9.077, 1.445], [9.38, 2.481, 7.213], [1.052, 4.227, 6.811], [7.338, 7.621, 3.908], [9.051, 5.262, 4.081], [0.432, 10.102, 7.241], [3.073, 10.665, 5.508], [10.979, 0.214, 4.447], [8.457, 9.302, 1.856], [4.394, 4.118, 11.34], [2.422, 5.343, 9.895], [0.728, 2.342, 2.47], [1.081, 1.113, 6.392], [4.915, 10.781, 7.951], [8.484, 7.841, 7.338], [7.006, 0.081, 2.558], [0.788, 11.48, 11.075], [1.956, 2.605, 8.606], [10.621, 0.429, 1.692], [8.269, 3.377, 10.484], [2.551, 6.587, 0.873], [1.899, 5.476, 4.241], [2.003, 11.286, 2.864], [10.9, 3.299, 4.596], [0.349, 5.307, 0.788], [5.461, 3.49, 4.368], [10.527, 7.479, 1.83], [6.493, 10.088, 11.33], [2.869, 7.195, 6.525], [6.888, 6.58, 0.994], [0.28, 7.897, 10.427], [10.36, 1.902, 10.664], [11.287, 6.575, 4.991], [7.27, 4.276, 6.015], [8.646, 0.201, 8.868], [8.93, 8.493, 10.693], [10.69, 4.606, 9.438], [3.214, 3.698, 2.134], [2.555, 1.383, 0.795], [8.946, 9.782, 4.446], [5.876, 7.037, 6.663]]}}, "run_times": ["melt and quench on the learned potential PET-MAD-S 1.6 (with VASP's single points, to correct its pressure), 6 runs (97 to 102 atoms): 7,905 to 15,124 s each on 4 vCPUs (AMD EPYC).", "r²SCAN+rVV10 relaxation in VASP, 6 runs (97 to 102 atoms): 561 to 1,991 s each on 16 vCPUs (AMD EPYC, Intel Xeon).", "r²SCAN response to a field in VASP, 4 runs (97 to 102 atoms): 2,938 to 3,536 s each on 16 vCPUs (AMD EPYC, Intel Xeon).", "r²SCAN+rVV10 force constants in VASP, 4 runs (97 to 102 atoms): 623 to 1,901 s each on 16 vCPUs (AMD EPYC, Intel Xeon).", "r²SCAN+rVV10 elastic constants in VASP, 6 runs (97 to 102 atoms): 1,389 to 4,612 s each on 16 vCPUs (AMD EPYC, Intel Xeon).", "HSE06 levels in VASP, 4 runs (97 to 102 atoms): 349 to 463 s each on 16 vCPUs (AMD EPYC, Intel Xeon).", "r²SCAN optical spectrum in VASP, 4 runs (97 to 102 atoms): 898 to 2,096 s each on 16 vCPUs (AMD EPYC, Intel Xeon)."]}